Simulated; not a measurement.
{"formula": "NiInTiSe3", "space_group": "P2_1/m", "property": "magnetic ground state among collinear orders", "method": {"name": "r²SCAN", "program": "dft", "known_error": "On metals of V to Ni other than oxides and halides in our tests, it told rightly whether a magnet has a net moment or is an antiferromagnet in 82 of 96, made strong magnets' net moments 14% too large on average, and gave moments to 13 of 22 that have no magnetic order. Its competing phases and elements may have used any of our builds. Put on one zero, their energies agreed within 0.13 meV per atom in nine of ten, but about one magnetic run in fifty ended in another state."}, "notes": ["The moments are spins alone, and a site's is that within a sphere whose radius is about 0.4 of its atom's shortest bond.", "A label such as Se3 counts that element's sites, in the structure's order.", "Plain r²SCAN's moments in the antiferromagnetic metals that we tested were about right where the measured ones are large, but 1 to 2 μB too high where those are about 2 μB or less. Plain r²SCAN also gives moments, small or large, to many metals that have no magnetic order.", "Without a U, r²SCAN can turn an insulating sulfide or selenide with moments into a metal, as r²SCAN did GaV₄S₈ in our tests, though most such metals had no gap in HSE06 either."], "caution": "Some of these results are doubtful; see the notes after them.", "structure": {"cell": {"a": 8.387, "b": 3.663, "c": 9.202, "beta": 112.21}, "sites": [["Ni", "2e", 0.0857, 0.25, 0.0988], ["In", "2e", 0.2419, 0.25, 0.7425], ["Ti", "2e", 0.7027, 0.25, 0.6728], ["Se", "2e", 0.102, 0.25, 0.3605], ["Se", "2e", 0.5359, 0.25, 0.3613], ["Se", "2e", 0.7775, 0.25, 0.9632]], "relaxed_in": "r²SCAN", "starting_structure": "a calculated one from the Alexandria database"}, "values": {"magnetic_order": "antiferromagnetic", "kind_of_order_is_decided_in_this_method": false, "net_moment_μB_per_formula_unit": 0.0, "site_moments_μB": {"Ni": [0.32, -0.32], "Ti": [0.03, -0.03], "Se3": [0.04, -0.04]}, "list_of_orders": [{"order": "the ground state's order (spins opposed in all of the Ni–Ni pairs at 8.04 Å and all at 8.19 Å)", "energy_meV_per_magnetic_atom": -1.1}, {"order": "spins opposed in all of the Ni–Ni pairs at 8.04 Å and none at 8.19 Å", "energy_meV_per_magnetic_atom": -0.9}, {"order": "parallel spins", "energy_meV_per_magnetic_atom": 0}, {"order": "spins opposed in none of the Ni–Ni pairs at 8.04 Å and all at 8.19 Å (0.2 μB on Ni)", "energy_meV_per_magnetic_atom": 0.4}]}, "ground_state": {"method": "r²SCAN", "program": "dft", "energy_above_hull_meV_per_atom": 78}, "notes_on_the_results": {"notes": ["By their coarse meshes of k-points, the list's energies can be several meV off.", "The magnetic order is undecided, since the lowest states are too close to rank with confidence. The values are for one of them. Spins are parallel out to 7.33 Å, and opposed in all of the Ni–Ni pairs at 8.03 Å and in all at 8.21 Å. The spins form (102) layers 1.4 to 1.8 Å apart, two up and two down. DFT often gives a metal weak moments that the real one lacks, so this one's may not be real.", "This is the lowest state found from ten collinear starts. The list's distances and energies, per Ni, are from rougher runs with fewer k-points, on the structure relaxed from parallel spins. With the two compared states relaxed and with the full k-points, this state lies 1.4 meV per Ni below parallel spins. The list leaves out the state without moments, which lies at +0.5."]}}